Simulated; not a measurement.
{"material": "Fe₃Pt on GaN(000-1)", "family": "contacts to nitride semiconductors", "design": {"semiconductor": "GaN", "face": "(000-1)", "contact": "Fe3Pt"}, "name": "Fe₃Pt on GaN(000-1)", "semiconductor": "GaN", "semiconductor_face": "(000-1)", "contact": "Fe3Pt", "contact_structure": "relaxed from COD 1523353", "contact_space_group": "Pm-3m", "spin": "collinear, started from parallel moments", "terminating_element": null, "segregated_element": null, "method": "Periodic cells of alternating semiconductor and contact, each with two interfaces and its own orientation of the contact, which takes the strain. The learned potential PET-MAD chose each cell's endings and arrangement. Our DFT code then relaxed all but the semiconductor's middle in r²SCAN (PAW, 480 eV). That build's own runs of the bulk crystals set its energies and levels against tables of the crystals' lattices, energies of formation and HSE06 band edges. Those tables and the comparison with measurements were made beforehand, with older builds of our DFT code. A barrier joins r²SCAN's Fermi level to the bulk's HSE06 band edges through the electrostatic potential in that middle, with spin–orbit coupling in the valence edge. It is the named face's, and the interface energy is the mean of that face's and the opposite one's. The interface energy is against the bulk semiconductor and the strained contact, whose strain energy is r²SCAN's, at the chemical potentials given, which are in the middle of any range that is left free, and against the pure element for any added atoms. What any stress in that crystal adds to their difference is taken out. The comparison with measurements doesn't test that strain energy. The interface energy with no reservoir has each cell at the potentials that favour it least, of those that the two crystals allow. A relaxation has settled once its forces are under 0.12 eV/Å and the next step promises under 0.03 eV, or once they are under 0.35 eV/Å and two steps have gained under 0.03 eV.", "check_against_measurements": {"summary": "This method failed its comparison with measurements on such contacts. Against published electron barriers of 13 contacts on GaN and AlN, it was 1.16 eV off (root mean square), though studies of n-type and p-type layers differ by more than that among themselves. Within one study, the difference between two contacts was 1.00 eV off, which is worse than the 0.42 eV of predicting none. AlGaN₂, BN, most compounds and interface energies are unchecked. That comparison came before the search was made to favour stoichiometric faces, and a rerun of most of its cases was still worse than predicting none. The calculated gaps of GaN and AlN are 3.15 and 5.61 eV, against a measured 3.43 (Liu et al., MRS Proceedings) and 6.02 (Physical Review B 82, 075208, 2010). So these values are this method's, and aren't known to be a real contact's.", "properties": {}}, "notes": ["with one cell, the barrier is that of the arrangement found, and another search could give a different one", "on this polar face the barrier is rough, as the potential's slope in the semiconductor's middle is followed in a straight line to the face", "every interface is clean and at 0 K; the search lets the outer 3 to 4 Å of each crystal mix, which for a reactive metal can take up most or all of the contact, as that may be only 11 Å thick", "the search is short and can miss the lowest arrangement, and the barriers have no image lowering or band bending", "the k-mesh is shifted to leave out the zone's centre, so states at a band's very edge aren't sampled; a negative barrier means that the Fermi level lies in the band, and its size is rough", "VASP supplied the band edges' small steps from the k-mesh to the true extrema, and the spin–orbit shift", "in choosing the cells, any more or less N than a stoichiometric face has was priced at whichever end of the semiconductor's range of chemical potentials favours it least", "the search could add or remove outer atoms, so the element that meets the contact needn't be the one that usually ends this face"], "electron_barrier_eV": 1.34, "hole_barrier_eV": 1.81, "hse06_band_gap_eV": 3.15, "interface_energy_J_per_m2": 1.55, "interface_energy_with_no_reservoir_J_per_m2": 1.74, "values_are": "means over the cells", "cells_without_a_result": 0, "barrier_standard_error_eV": 0.27, "barrier_standard_error_is": "from the 0.27 eV by which such a contact's cells usually scatter", "chemical_potentials_against_the_elements_eV": {"Ga": -0.65, "N": -0.65, "Fe": -0.1, "Pt": -0.31}, "cells": [{"contact_face": "(100)", "contact_strains_percent": [4.2, 0.3], "area_angstrom2": 44.0, "formula": "Fe38Ga45N45Pt16", "electron_barrier_eV": 1.34, "hole_barrier_eV": 1.81, "interface_energy_J_per_m2": 1.55, "rough_electron_barrier_at_the_opposite_face_eV": 1.37, "k_mesh": [6, 4, 1], "largest_force_eV_per_angstrom": 0.116, "relaxation_settled": true, "thickest_mixed_layer_angstrom": 0.0, "contact_atoms": 54, "contact_atoms_over_3.6_angstrom_from_the_semiconductors": 42, "structure_from_the_learned_potential": {"lattice_angstrom": [[4.783, 2.761, 0.0], [-6.377, 5.523, 0.0], [2.764, -3.034, 38.66]], "species": ["Fe", "Fe", "Fe", "Fe", "Fe", "Fe", "Fe", "Fe", "Pt", "Pt", "Pt", "Pt", "Ga", "Ga", "Ga", "Ga", "Ga", "N", "N", "N", "N", "N", "Ga", "Ga", "Ga", "Ga", "Ga", "N", "N", "N", "N", "N", "Ga", "Ga", "Ga", "Ga", "Ga", "N", "N", "N", "N", "N", "Ga", "Ga", "Ga", "Ga", "Ga", "N", "N", "N", "N", "N", "Ga", "Ga", "Ga", "Ga", "Ga", "N", "N", "N", "N", "N", "Ga", "Ga", "Ga", "Ga", "Ga", "N", "N", "N", "N", "N", "Ga", "Ga", "Ga", "Ga", "Ga", "N", "N", "N", "N", "N", "Ga", "Ga", "Ga", "Ga", "Ga", "N", "N", "N", "N", "N", "Ga", "Ga", "Ga", "Ga", "Ga", "N", "N", "N", "N", "N", "Fe", "Pt", "Fe", "Pt", "Pt", "Fe", "Fe", "Fe", "Fe", "Fe", "Fe", "Fe", "Pt", "Pt", "Pt", "Fe", "Fe", "Fe", "Fe", "Fe", "Fe", "Fe", "Fe", "Fe", "Pt", "Pt", "Pt", "Fe", "Fe", "Fe", "Fe", "Fe", "Fe", "Fe", "Fe", "Fe", "Pt", "Pt", "Pt", "Fe", "Fe", "Fe"], "cartesian_positions_angstrom": [[-4.676, 6.729, -14.59], [-1.948, 8.229, -14.595], [-1.921, 2.086, -14.597], [-3.188, 4.113, -14.678], [0.695, 3.65, -14.593], [-0.472, 5.752, -14.683], [-2.596, 6.198, -13.637], [1.12, 5.297, -13.114], [-1.325, 4.048, -13.019], [2.468, 2.941, -12.996], [-4.898, 4.823, -12.943], [-0.001, 1.704, -12.822], [-3.218, 5.488, -10.822], [-0.021, 5.525, -10.798], [0.012, 0.021, -10.742], [-1.567, 2.759, -10.719], [1.581, 2.753, -10.642], [-1.625, 6.436, -10.123], [-3.186, 3.67, -10.078], [0.004, 3.7, -10.018], [-4.762, 6.428, -10.025], [3.195, 3.683, -10.023], [-1.606, 6.436, -8.136], [-3.19, 3.676, -8.114], [-4.773, 6.43, -8.079], [0.0, 3.689, -8.073], [3.194, 3.682, -8.069], [-0.009, 5.534, -7.472], [-1.592, 8.268, -7.466], [-1.598, 2.764, -7.455], [1.595, 2.755, -7.452], [-3.18, 5.512, -7.463], [-3.183, 5.519, -5.509], [-1.596, 2.763, -5.502], [-0.003, 5.528, -5.514], [0.002, -0.007, -5.509], [1.595, 2.76, -5.5], [-4.781, 6.438, -4.873], [-3.192, 3.679, -4.87], [-1.595, 6.441, -4.868], [3.192, 3.68, -4.87], [-0.0, 3.684, -4.872], [-4.783, 6.443, -2.917], [-3.188, 3.682, -2.917], [-1.594, 6.443, -2.917], [3.188, 3.682, -2.917], [-0.0, 3.682, -2.917], [-3.188, 5.522, -2.277], [-1.594, 2.761, -2.277], [-0.0, 5.522, -2.277], [0.0, 0.0, -2.277], [1.594, 2.761, -2.277], [-3.188, 5.522, -0.32], [-1.594, 2.761, -0.32], [-0.0, 5.522, -0.32], [0.0, 0.0, -0.32], [1.594, 2.761, -0.32], [-4.783, 6.443, 0.32], [-3.188, 3.682, 0.32], [-1.594, 6.443, 0.32], [3.188, 3.682, 0.32], [-0.0, 3.682, 0.32], [-4.783, 6.443, 2.277], [-3.188, 3.682, 2.277], [-1.594, 6.443, 2.277], [3.188, 3.682, 2.277], [-0.0, 3.682, 2.277], [-3.188, 5.522, 2.917], [-1.594, 2.761, 2.917], [-0.0, 5.522, 2.917], [0.0, 0.0, 2.917], [1.594, 2.761, 2.917], [-3.188, 5.53, 4.87], [-1.593, 2.763, 4.864], [-0.002, 5.527, 4.865], [0.001, 0.004, 4.869], [1.597, 2.763, 4.871], [-4.785, 6.444, 5.512], [-3.189, 3.683, 5.5], [-1.592, 6.447, 5.513], [3.19, 3.686, 5.512], [-0.001, 3.685, 5.505], [0.002, 3.687, 7.452], [-3.186, 3.686, 7.445], [-1.59, 6.451, 7.469], [1.585, 0.917, 7.465], [3.195, 3.688, 7.465], [1.595, 2.766, 8.08], [-3.188, 5.522, 8.081], [0.012, 5.521, 8.101], [-1.597, 2.777, 8.102], [-1.604, 8.284, 8.13], [-3.174, 5.532, 10.028], [1.619, 2.764, 10.024], [-1.599, 2.804, 10.055], [0.038, 5.517, 10.055], [4.768, 2.76, 10.116], [-4.768, 6.449, 10.596], [3.167, 3.718, 10.67], [-1.58, 6.417, 10.647], [-3.204, 3.731, 10.729], [0.033, 3.65, 10.688], [-3.397, 3.974, 12.658], [2.695, 4.444, 12.623], [0.16, 3.35, 12.572], [-1.215, 5.702, 12.621], [1.632, 0.853, 12.656], [-2.443, 7.795, 13.39], [0.676, 4.969, 14.126], [-1.504, 3.706, 14.119], [-5.028, 4.479, 14.29], [-0.179, 1.663, 14.165], [-3.034, 5.616, 14.314], [1.76, 2.8, 14.202], [-1.077, 5.462, 15.959], [2.637, 4.599, 15.7], [-4.862, 6.456, 15.897], [-3.594, 4.245, 16.264], [0.208, 3.154, 16.122], [-2.448, 7.837, 15.716], [-0.913, 7.459, 17.522], [-1.724, 3.472, 17.514], [2.275, 2.804, 17.47], [0.951, 4.994, 17.481], [-0.471, 1.222, 17.502], [-2.908, 6.29, 17.502], [-1.086, 5.466, 19.007], [2.596, 4.53, 19.279], [-4.849, 6.483, 19.083], [-3.592, 4.216, 18.822], [0.235, 3.203, 18.977], [-2.495, 7.818, 19.446], [-0.352, 7.265, 20.665], [-1.477, 3.693, 20.744], [1.766, 2.761, 20.84], [0.611, 4.898, 20.777], [-0.205, 1.595, 20.805], [-3.039, 5.67, 20.664], [-1.152, 5.519, 22.409], [2.604, 4.615, 22.339], [-4.797, 6.331, 22.412], [-3.507, 4.047, 22.274], [0.11, 3.275, 22.566], [-2.452, 7.766, 22.076]]}, "structure_relaxed_in_r2scan": {"lattice_angstrom": [[4.783, 2.761, 0.0], [-6.377, 5.523, 0.0], [2.594, -3.965, 40.113]], "species": ["Fe", "Fe", "Fe", "Fe", "Fe", "Fe", "Fe", "Fe", "Pt", "Pt", "Pt", "Pt", "Ga", "Ga", "Ga", "Ga", "Ga", "N", "N", "N", "N", "N", "Ga", "Ga", "Ga", "Ga", "Ga", "N", "N", "N", "N", "N", "Ga", "Ga", "Ga", "Ga", "Ga", "N", "N", "N", "N", "N", "Ga", "Ga", "Ga", "Ga", "Ga", "N", "N", "N", "N", "N", "Ga", "Ga", "Ga", "Ga", "Ga", "N", "N", "N", "N", "N", "Ga", "Ga", "Ga", "Ga", "Ga", "N", "N", "N", "N", "N", "Ga", "Ga", "Ga", "Ga", "Ga", "N", "N", "N", "N", "N", "Ga", "Ga", "Ga", "Ga", "Ga", "N", "N", "N", "N", "N", "Ga", "Ga", "Ga", "Ga", "Ga", "N", "N", "N", "N", "N", "Fe", "Pt", "Fe", "Pt", "Pt", "Fe", "Fe", "Fe", "Fe", "Fe", "Fe", "Fe", "Pt", "Pt", "Pt", "Fe", "Fe", "Fe", "Fe", "Fe", "Fe", "Fe", "Fe", "Fe", "Pt", "Pt", "Pt", "Fe", "Fe", "Fe", "Fe", "Fe", "Fe", "Fe", "Fe", "Fe", "Pt", "Pt", "Pt", "Fe", "Fe", "Fe"], "cartesian_positions_angstrom": [[-4.06, 7.35, -14.735], [-1.724, 8.672, -14.782], [-1.456, 2.733, -14.738], [-2.765, 5.034, -14.802], [0.943, 4.093, -14.684], [-0.342, 6.38, -14.801], [-2.128, 6.76, -13.067], [1.555, 5.872, -12.993], [-0.936, 4.56, -12.946], [2.885, 3.582, -12.896], [-4.542, 5.349, -12.984], [0.453, 2.197, -12.973], [-3.214, 5.51, -10.764], [-0.025, 5.5, -10.735], [0.032, 0.05, -10.784], [-1.52, 2.764, -10.783], [1.593, 2.765, -10.705], [-1.611, 6.466, -10.104], [-3.173, 3.658, -10.114], [0.016, 3.686, -9.994], [-4.771, 6.452, -10.014], [3.213, 3.692, -10.045], [-1.605, 6.452, -8.126], [-3.184, 3.667, -8.131], [-4.78, 6.439, -8.08], [-0.001, 3.68, -8.069], [3.19, 3.683, -8.09], [-0.007, 5.536, -7.475], [-1.596, 8.282, -7.458], [-1.6, 2.759, -7.454], [1.599, 2.76, -7.444], [-3.179, 5.507, -7.476], [-3.184, 5.517, -5.517], [-1.599, 2.762, -5.502], [-0.003, 5.529, -5.516], [-0.001, -0.004, -5.506], [1.597, 2.758, -5.498], [-4.78, 6.436, -4.872], [-3.193, 3.681, -4.87], [-1.596, 6.441, -4.871], [3.19, 3.683, -4.867], [0.0, 3.685, -4.874], [-4.783, 6.443, -2.917], [-3.188, 3.682, -2.917], [-1.594, 6.443, -2.917], [3.188, 3.682, -2.917], [0.0, 3.682, -2.917], [-3.188, 5.522, -2.277], [-1.594, 2.761, -2.277], [0.0, 5.522, -2.277], [0.0, 0.0, -2.277], [1.594, 2.761, -2.277], [-3.188, 5.522, -0.32], [-1.594, 2.761, -0.32], [0.0, 5.522, -0.32], [0.0, 0.0, -0.32], [1.594, 2.761, -0.32], [-4.783, 6.443, 0.32], [-3.188, 3.682, 0.32], [-1.594, 6.443, 0.32], [3.188, 3.682, 0.32], [0.0, 3.682, 0.32], [-4.783, 6.443, 2.277], [-3.188, 3.682, 2.277], [-1.594, 6.443, 2.277], [3.188, 3.682, 2.277], [0.0, 3.682, 2.277], [-3.188, 5.522, 2.917], [-1.594, 2.761, 2.917], [0.0, 5.522, 2.917], [0.0, 0.0, 2.917], [1.594, 2.761, 2.917], [-3.189, 5.524, 4.871], [-1.597, 2.77, 4.871], [-0.0, 5.527, 4.87], [-0.001, 0.004, 4.867], [1.59, 2.769, 4.871], [-4.783, 6.448, 5.5], [-3.193, 3.684, 5.517], [-1.594, 6.447, 5.506], [3.188, 3.69, 5.498], [-0.005, 3.69, 5.515], [-0.012, 3.698, 7.476], [-3.198, 3.684, 7.479], [-1.592, 6.445, 7.457], [1.6, 0.931, 7.448], [3.184, 3.7, 7.445], [1.595, 2.775, 8.07], [-3.185, 5.533, 8.088], [-0.012, 5.534, 8.137], [-1.601, 2.766, 8.113], [-1.6, 8.294, 8.073], [-3.178, 5.551, 10.047], [1.625, 2.771, 10.018], [-1.604, 2.763, 10.083], [-0.019, 5.544, 10.122], [4.81, 2.802, 10.008], [-4.774, 6.463, 10.601], [3.191, 3.668, 10.712], [-1.633, 6.495, 10.761], [-3.196, 3.718, 10.68], [0.017, 3.662, 10.668], [-3.374, 3.916, 12.614], [2.722, 4.384, 12.817], [0.217, 3.195, 12.536], [-1.092, 5.478, 12.878], [1.573, 0.839, 12.723], [-2.37, 7.643, 12.488], [0.766, 5.024, 14.532], [-1.649, 3.633, 14.526], [-5.425, 4.659, 14.519], [-0.283, 1.314, 14.547], [-3.04, 5.994, 14.534], [2.082, 2.674, 14.549], [-1.191, 5.606, 16.322], [2.554, 4.659, 16.356], [-4.909, 6.525, 16.406], [-3.593, 4.226, 16.38], [0.126, 3.338, 16.347], [-2.533, 7.929, 16.436], [-0.629, 7.355, 18.165], [-1.676, 3.674, 18.144], [2.019, 2.789, 18.198], [0.729, 5.063, 18.143], [-0.352, 1.428, 18.197], [-2.994, 5.983, 18.163], [-1.102, 5.444, 19.94], [2.61, 4.548, 19.986], [-4.826, 6.377, 19.953], [-3.496, 4.072, 19.931], [0.222, 3.167, 19.996], [-2.435, 7.757, 19.93], [-0.538, 7.207, 21.73], [-1.599, 3.56, 21.775], [2.141, 2.606, 21.752], [0.783, 4.94, 21.774], [-0.254, 1.228, 21.755], [-2.919, 5.825, 21.728], [-1.034, 5.305, 23.579], [2.71, 4.379, 23.55], [-4.718, 6.182, 23.543], [-3.412, 3.906, 23.555], [0.323, 2.986, 23.509], [-2.338, 7.573, 23.534]]}}], "notes_on_the_results": {"notes": ["the search could add or remove atoms at the chemical potentials given, as if from a reservoir, and the interface energy includes what that gained; had the two crystals been their only source, with pure elements left over, the same cells would give 1.74 J/m², or less if those elements reacted in turn", "the learned potential has this contact's own cell up to 5% from r²SCAN's, so its choice of cells is less sure", "the learned potential has no spin; in r²SCAN the moments were started parallel, and some may have turned over; no other start was tried, though another order may lie lower, and the real crystal may be antiferromagnetic or nonmagnetic"]}, "run_times": ["structure search with the learned potential PET-MAD, 2 runs (77 to 144 atoms): 434 to 652 s each on 16 vCPUs (Intel Xeon).", "r²SCAN relaxation in our DFT code (144 atoms): 2,293 s on 16 vCPUs (AMD EPYC).", "r²SCAN relaxation of a contact's cell in our DFT code (144 atoms): 1,231 s on 32 vCPUs (AMD EPYC).", "r²SCAN single point of a contact's cell in our DFT code (144 atoms): 271 s on 60 vCPUs (AMD EPYC).", "r²SCAN single point of the bulk semiconductor in our DFT code (4 atoms): 16 s on 16 vCPUs (Intel Xeon).", "r²SCAN single points of the bulk references in our DFT code, 4 runs (1 to 4 atoms): 3 to 21 s each on 8 vCPUs (AMD EPYC, Intel Xeon).", "r²SCAN single points of the bulk references in our DFT code, 2 runs (1 to 4 atoms): 4 to 7 s each on 16 vCPUs (AMD EPYC).", "r²SCAN relaxation of the bulk contact, strained and unstrained, in our DFT code (4 atoms): 68 s on 4 vCPUs (AMD EPYC)."]}